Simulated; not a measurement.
{"reaction": "[TeO(HO₂)₂(OH)₃]⁻ + H₂O₂ ⇌ [TeO(HO₂)₃(OH)₂]⁻ + H₂O", "what": "Exchange of hydroxide, oxide or water for H₂O₂, to give Te(VI) with 3 × peroxide, at a net charge of −1", "ligand": {"name": "peroxide", "as_a_neutral_molecule": "H₂O₂", "SMILES_without_its_movable_protons,_and_with_its_donors_numbered": "[O-:1][O-:2]"}, "about": "An equilibrium in water at 25 °C and infinite dilution, of the sort that decides what wet etches, cleans and polishes dissolve and keep in solution. A complex here has one central atom, and is given in its lowest form found, with whatever number of bound waters that has. Ions and ligands are crossed to fill series, so many of these species would really precipitate, polymerise or react further, or form too slowly to be seen, and none of that is considered.", "series": ["Exchange of hydroxide, oxide or water for H₂O₂, to give M(VI) with 3 × peroxide, at a net charge of −1", "Exchange of hydroxide, oxide or water for L, with a charge of 0, to give Te(VI) with 3 × L, at a net charge of −1", "Exchange of hydroxide, oxide or water for H₂O₂, to give Te(VI) with n × peroxide, at a net charge of −1", "Exchange of hydroxide, oxide or water for H₂O₂, to give Te(VI) with 3 × peroxide, at a net charge of q"], "method": {"solvent": "There are two models of the water, both inside a continuum. The fuller one gives each solute 12 explicit outer waters, beyond any that are bound to its centre. The other has no outer waters. The continuum has no hydrogen bonds, and hydrates small or highly charged ions too weakly, so without outer waters a reaction that neutralises charge is often too favourable by many powers of ten.", "structures": "The learned potential OrbMol-v2, with a cheap continuum and corrections from DFT, searched the number of bound waters, the donors, the protons' places, the shape and the conformation. The lowest forms were then relaxed in B3LYP-D4 by PySCF, in C-PCM water with SMD's radii, with def2-SVP on H to F, def2-TZVP on heavier atoms (less the main groups' f functions), and diffuse functions on N, chalcogens and halogens. They were ranked by their free energy in ωB97M-V, the main method, less 8 kJ/mol for each bound water, which is our estimate of its gain from outer waters. The lowest was given outer waters, as were any close second and any likely form with one or two more bound waters, which may last only among outer ones. The lowest of those was then taken, by that method and the potential's vibrations, or by DFT's own where those were in doubt. It's used in every method. The model with no outer waters uses the form from which that cluster was begun, which needn't be its own lowest. Except under its clusters, a species is described below as it is with no outer waters.", "outer_waters": "The learned potential searched about 250 arrangements of the outer waters on that form, and B3LYP-D4 relaxed the whole of the likeliest cluster in which the solute keeps its protons and ligands. Its vibrations are from one-sided differences of DFT's forces, less the potential's estimate of their anharmonic error. A solute X has the chemical potential of X(H₂O)₁₂, less that of (H₂O)₁₂ at a twelfth of the liquid's concentration. One minimum so stands for the liquid's many arrangements. Bound waters may come off as it relaxes, which leaves more than 12 outer ones, and those further ones are subtracted at water's own chemical potential. The solute's conformation isn't searched again among the waters, so it may keep an inner hydrogen bond that they would really open. A free ligand, or an ion with only water's ligands, usually has the mean of two or three independent searches. Any CCSD(T) value with outer waters is ωB97M-V's, plus what CCSD(T) changes in the reaction without them, in which each proton is for this counted as H₃O⁺ less H₂O. There is none if a species has another form among the waters.", "free_energies": "All methods share the terms for nuclear motion: a rigid rotor with B3LYP-D4's unscaled harmonic vibrations, from differences of its forces, with Grimme's free-rotor entropy for modes under about 100 cm⁻¹. Small imaginary wavenumbers, which waters' nearly free turns often give, count as real. The terms include the spin's multiplicity and the symmetry number, which for a complex and its clusters is that of its donors on the nearest ideal polyhedron, halved if it's chiral and its ligand isn't. A linear complex has the whole molecule's, if that is larger. Other forms, conformers and orbital degeneracy aren't counted. Solutes are at 1 mol/L, and water is the pure liquid.", "energies": "Final energies are single points by PySCF, in the def2-TZVPD basis with density fitting, in SMD's continuum of water at 25 °C, with SMD18's radii for Br and I and at least 2 Å for each metal. Elements past Kr have def2's scalar-relativistic core potentials, and there is no other relativity, no spin–orbit coupling and no counterpoise correction. The second continuum is C-PCM, with 1.2 times the van der Waals radii (1.32 Å for H, and at least 2.4 Å for metals) and no surface tensions. The values in a vacuum are on the same structures. There most ions with two or more negative charges don't bind their last electrons, which only the basis holds in. CCSD(T) is a composite estimate of its basis limit in a vacuum, with ωB97M-V's solvation energy added: Hartree–Fock in quadruple zeta, MP2's correlation extrapolated from triple and quadruple zeta (both by PySCF), and Psi4's DLPNO-CCSD(T) less its local MP2 in triple zeta, with its normal cut-offs, but for a tight one on pairs and looser ones on triples. The bases are jun-cc-pV(n+d)Z for H, B to F and Al to Cl, cc-pwCVnZ for the d block, and aug-cc-pwCVnZ less its highest diffuse shell for the heavier p block, with core potentials from Cu on. The d block's outer cores and the heavier p block's d shells are correlated, and other cores are frozen. On 14 small reactions of ours, the local approximation was 0.014 eV (0.6% of their mean size) from canonical CCSD(T) on average, and at most 0.04 eV (3%), and bound every complex a little too weakly.", "water": "With outer waters, a water molecule's chemical potential is the step from (H₂O)₁₂ to (H₂O)₁₃, by the means of about 16 searches of each. Without them, it's that of one molecule in the continuum, at 55.34 mol/L.", "properties": "Charges, spins and Wiberg's bond orders are of ωB97M-V's orbitals in SMD, in intrinsic atomic orbitals that are built on the free atoms' Hartree–Fock orbitals. The frontier levels are that calculation's too, where the lowest empty one is often a diffuse state, and the dipole is about the centre of mass.", "tests": "Of 464 species that were searched again with twice the starts, 13 came out over 14 kJ/mol lower with outer waters, which is 2.5 powers of ten in a constant, and 13 as much higher. The largest fall was 25 kJ/mol. Of 925 searches of outer waters on ions that had several, 1 ended over 25 kJ/mol above their middle one, or the lower of two. Such a stray is left out, but wouldn't be noticed in a complex with a ligand, which nearly always has only one. In 189 reactions with no outer waters, ωB97M-V/def2-QZVPPD was 2.9 kJ/mol from the main method on average (4.2% of their free energies' mean size). In 189 reactions with no outer waters, ωB97M-V by Psi4 was 0.9 kJ/mol from the main method on average (1.3% of their free energies' mean size).", "runs": "The runs below include those on rival forms, whose warnings needn't apply to the forms that are used."}, "results": [{"model": "with 12 outer waters", "equation": "[TeO(HO₂)₂(OH)₃]⁻ + H₂O₂ ⇌ [TeO(HO₂)₃(OH)₂]⁻ + H₂O", "known_error": "We found too few measured constants of this sort to check it. As a rough guide, this is the check of our binding constants. Against 553 binding constants that were measured, or follow from measured constants, ωB97M-V's values with 12 outer waters were 2.5 powers of ten off on average (50% of their mean size), with a mean error of +1.8.", "scatter": "Independent searches of one solute's outer waters scatter by about 6 kJ/mol, which here is a standard deviation of about 1.5 in the value.", "log₁₀ K of exchange": {"ωB97M-V": -4.6, "PBE0-D3(BJ)": -4.5, "r²SCAN-D4": -3.8, "CCSD(T)": -4.8}, "agreement": "The 4 methods agree in sign, and span 1.0, or 22% of ωB97M-V's value. They share the structures and the model of the water, whose errors aren't in that spread."}, {"model": "with no outer waters", "equation": "[TeO(HO₂)₂(OH)₃]⁻ + H₂O₂ ⇌ [TeO(HO₂)₃(OH)₂]⁻ + H₂O", "known_error": "We found too few measured constants of this sort to check it. As a rough guide, this is the check of our binding constants. Against 553 binding constants that were measured, or follow from measured constants, ωB97M-V's values with no outer waters were 9.3 powers of ten off on average (185% of their mean size), with a mean error of +9.3.", "log₁₀ K of exchange": {"ωB97M-V": -3.5, "PBE0-D3(BJ)": -2.8, "r²SCAN-D4": -1.2, "LC-ωPBE-D3(BJ)": -4.1, "CCSD(T)": -3.6}, "agreement": "The 5 methods agree in sign, and span 2.9, or 83% of ωB97M-V's value. They share the structures and the model of the water, whose errors aren't in that spread.", "in_another_continuum": {"ωB97M-V in C-PCM": -3.1}}], "free_energy's_parts_kJ_per_mol": {"ωB97M-V energy in a vacuum": 0.7, "ωB97M-V SMD solvation": 6.0, "B3LYP-D4 nuclear motion, with spin and symmetry": 13.2, "total with no outer waters": 19.9, "ωB97M-V change to the model with outer waters": 6.5, "total with 12 outer waters": 26.4}, "species": [{"species": "[TeO(HO₂)₂(OH)₃]⁻", "spin": "singlet", "coordination_number": 6, "shape": "octahedral", "opposite_each_other": ["O and OH", "O of HO₂ and OH", "O of HO₂ and OH"], "bonds_to_the_centre": [{"donor": "O of HO₂", "B3LYP-D4_lengths_Å": [2.074, 2.081], "ωB97M-V_bond_orders": [0.48, 0.48]}, {"donor": "O", "B3LYP-D4_lengths_Å": [1.865], "ωB97M-V_bond_orders": [0.89]}, {"donor": "OH", "B3LYP-D4_lengths_Å": [1.982, 1.983, 1.988], "ωB97M-V_bond_orders": [0.58, 0.6, 0.58]}], "ωB97M-V_charges_e": {"Te": 2.73, "HO₂, on average": -0.58, "O": -1.09, "OH, on average": -0.49}, "the_ligands'_movable_protons_are_on": {"O": 2}, "most_positive_proton": {"on": "O", "ωB97M-V_charge_e": 0.425, "B3LYP-D4_bond_length_Å": 0.977}, "ωB97M-V_levels_eV": {"highest filled": -9.619, "lowest empty": -0.285}, "ωB97M-V_dipole_D": 7.84, "ωB97M-V_SMD_solvation_energy_kJ_per_mol": -304.9, "CCSD_T1_diagnostic": 0.0167, "B3LYP-D4_zero_point_energy_kJ_per_mol": 201.3, "symmetry_number": 1, "searched": {"relaxations by the learned potential": 528, "constitutions ranked by DFT": 58, "forms that DFT began to relax": 18}, "its_clusters_with_outer_waters": [{"hydrogen_bonds_given_to_the_outer_waters": 3, "hydrogen_bonds_taken_from_them": 7, "ωB97M-V_charge_on_them_e": -0.14, "B3LYP-D4_bonds_to_the_centre_Å": {"O of HO₂": [2.07, 2.074], "O": [1.883], "OH": [1.962, 1.972, 1.988]}, "ωB97M-V_chemical_potential_less_that_with_no_outer_waters_kJ_per_mol": -7.5}]}, {"species": "H₂O₂", "spin": "singlet", "the_ligands'_movable_protons_are_on": {"O": 2}, "most_positive_proton": {"on": "O", "ωB97M-V_charge_e": 0.427, "B3LYP-D4_bond_length_Å": 0.975}, "ωB97M-V_most_negative_donor's_charge_e": -0.43, "ωB97M-V_levels_eV": {"highest filled": -11.226, "lowest empty": 1.436}, "ωB97M-V_dipole_D": 2.77, "ωB97M-V_SMD_solvation_energy_kJ_per_mol": -37.8, "CCSD_T1_diagnostic": 0.012, "B3LYP-D4_zero_point_energy_kJ_per_mol": 68.7, "symmetry_number": 2, "searched": {"relaxations by the learned potential": 88, "constitutions ranked by DFT": 1, "forms that DFT began to relax": 1}, "its_clusters_with_outer_waters": [{"hydrogen_bonds_given_to_the_outer_waters": 2, "hydrogen_bonds_taken_from_them": 3, "ωB97M-V_charge_on_them_e": 0.06, "ωB97M-V_chemical_potential_less_that_with_no_outer_waters_kJ_per_mol": 17.4}, {"hydrogen_bonds_given_to_the_outer_waters": 2, "hydrogen_bonds_taken_from_them": 3, "ωB97M-V_charge_on_them_e": 0.05, "ωB97M-V_chemical_potential_less_that_with_no_outer_waters_kJ_per_mol": 14.0}, {"hydrogen_bonds_given_to_the_outer_waters": 2, "hydrogen_bonds_taken_from_them": 3, "ωB97M-V_charge_on_them_e": 0.04, "ωB97M-V_chemical_potential_less_that_with_no_outer_waters_kJ_per_mol": 11.1}]}, {"species": "[TeO(HO₂)₃(OH)₂]⁻", "spin": "singlet", "coordination_number": 6, "shape": "octahedral", "opposite_each_other": ["O and O of HO₂", "O of HO₂ and OH", "O of HO₂ and OH"], "bonds_to_the_centre": [{"donor": "O of HO₂", "B3LYP-D4_lengths_Å": [2.073, 2.086, 2.09], "ωB97M-V_bond_orders": [0.49, 0.49, 0.49]}, {"donor": "O", "B3LYP-D4_lengths_Å": [1.858], "ωB97M-V_bond_orders": [0.91]}, {"donor": "OH", "B3LYP-D4_lengths_Å": [1.981, 1.983], "ωB97M-V_bond_orders": [0.59, 0.61]}], "ωB97M-V_charges_e": {"Te": 2.68, "HO₂, on average": -0.54, "OH, on average": -0.49, "O": -1.09}, "the_ligands'_movable_protons_are_on": {"O": 3}, "most_positive_proton": {"on": "O", "ωB97M-V_charge_e": 0.423, "B3LYP-D4_bond_length_Å": 0.977}, "ωB97M-V_levels_eV": {"highest filled": -9.778, "lowest empty": -0.621}, "ωB97M-V_dipole_D": 10.37, "ωB97M-V_SMD_solvation_energy_kJ_per_mol": -305.9, "CCSD_T1_diagnostic": 0.0173, "B3LYP-D4_zero_point_energy_kJ_per_mol": 211.1, "symmetry_number": 1, "searched": {"relaxations by the learned potential": 660, "constitutions ranked by DFT": 54, "forms that DFT began to relax": 15}, "B3LYP-D4_harmonic_wavenumbers_cm⁻¹": "47 83 103 134 150 153 199 205 215 231 253 260 277 298 306 326 355 380 473 488 507 534 538 548 555 723 927 930 944 974 1017 1378 1381 1494 3216 3627 3650 3690 3731", "B3LYP-D4_atoms_Å": "Te 0.000 0.000 0.000; O -1.743 -2.344 -0.427; O -1.770 -0.936 -0.599; O 0.750 -2.631 1.139; O 0.111 -1.416 1.528; O -0.763 2.072 1.909; O -1.353 0.908 1.281; O -0.394 1.205 -1.521; O 1.353 1.096 0.648; O 1.053 -1.171 -1.204; H 0.201 1.976 1.663; H -1.385 -2.665 -1.277; H -0.002 -3.160 0.805; H -1.090 0.817 -2.083; H 1.341 -1.951 -0.687", "its_clusters_with_outer_waters": [{"hydrogen_bonds_given_to_the_outer_waters": 4, "hydrogen_bonds_taken_from_them": 7, "ωB97M-V_charge_on_them_e": -0.07, "B3LYP-D4_bonds_to_the_centre_Å": {"O of HO₂": [2.069, 2.078, 2.086], "O": [1.879], "OH": [1.968, 1.974]}, "ωB97M-V_chemical_potential_less_that_with_no_outer_waters_kJ_per_mol": 4.1}], "the_first_cluster's_B3LYP-D4_atoms_Å": "Te 0.000 0.000 0.000; O -2.097 -1.882 -0.943; O -1.828 -0.494 -0.855; O 0.119 -1.953 2.208; O -0.753 -0.954 1.696; O -0.477 2.455 1.498; O -1.172 1.615 0.549; O 0.358 0.945 -1.696; O 1.464 0.769 0.892; O 0.807 -1.679 -0.636; H 0.458 2.106 1.452; H -1.852 -2.087 -1.902; H -0.230 -2.770 1.751; H 0.538 0.281 -2.406; H 1.640 -1.922 -0.132; O -4.152 0.472 2.335; H -4.064 -0.418 1.922; H -3.294 0.637 2.788; O -1.643 0.894 3.559; H -1.279 1.654 3.062; H -1.276 0.140 3.050; O 1.167 -1.216 -3.312; H 1.181 -1.578 -2.398; H 2.060 -0.803 -3.420; O 3.780 0.157 -0.443; H 2.958 0.503 -0.015; H 3.753 -0.791 -0.194; O 3.559 0.110 -3.178; H 3.653 0.141 -2.189; H 4.371 -0.313 -3.495; O 2.148 0.196 3.410; H 1.854 0.402 2.480; H 2.754 0.914 3.649; O -4.460 2.284 0.293; H -5.404 2.498 0.285; H -4.357 1.633 1.032; O 3.111 -2.413 0.463; H 3.408 -3.286 0.165; H 3.198 -2.411 1.456; O -1.450 -2.183 -3.476; H -1.430 -3.097 -3.800; H -0.535 -1.847 -3.599; O 3.355 -2.217 3.137; H 2.922 -1.337 3.298; H 2.804 -2.858 3.611; O -1.071 -3.879 0.795; H -0.442 -4.436 0.312; H -1.378 -3.217 0.140; O -4.057 -2.043 1.117; H -3.437 -2.054 0.360; H -3.699 -2.702 1.732"}], "run_times": ["a search by a learned potential (OrbMol-v2, with a cheap continuum), with single points by B3LYP-D4 in C-PCM water in PySCF, 3 runs (3 to 17 atoms): 18 to 188 s each on 8 vCPUs (AMD EPYC, Intel Xeon).", "relaxation of the likeliest forms by B3LYP-D4 in C-PCM water, in PySCF, 6 runs (14 to 17 atoms): 60 to 965 s each on 8 vCPUs (AMD EPYC, Intel Xeon).", "a search by a learned potential (OrbMol-v2, with a cheap continuum), with single points and forces by B3LYP-D4 in C-PCM water in PySCF, 2 runs (14 to 17 atoms): 370 to 446 s each on 8 vCPUs (AMD EPYC, Intel Xeon).", "relaxation of the likeliest forms by B3LYP-D4 in C-PCM water, in PySCF, 2 runs (3 to 4 atoms): 17 to 22 s each on 4 vCPUs (AMD EPYC).", "vibrations by B3LYP-D4 in C-PCM water, in PySCF, 2 runs (3 to 4 atoms): 5 to 9 s each on 4 vCPUs (AMD EPYC).", "def2-TZVPD single points in PySCF, in four functionals in SMD water, and in ωB97M-V also in C-PCM and a vacuum, 14 runs (3 to 15 atoms): 11 to 683 s each on 4 vCPUs (AMD EPYC, Intel Xeon).", "vibrations by B3LYP-D4 in C-PCM water, in PySCF, 2 runs (14 to 15 atoms): 167 to 284 s each on 16 vCPUs (AMD EPYC, Intel Xeon).", "a search of outer waters by a learned potential (OrbMol-v2, with a cheap continuum), 5 runs (40 to 51 atoms): 629 to 897 s each on 32 vCPUs (AMD EPYC, Intel Xeon).", "relaxation with outer waters by B3LYP-D4 in C-PCM water, in PySCF, 5 runs (40 to 51 atoms): 251 to 1,058 s each on 16 vCPUs (AMD EPYC).", "vibrations with outer waters by B3LYP-D4 in C-PCM water, in PySCF, 7 runs (40 to 51 atoms): 796 to 2,651 s each on 32 vCPUs (AMD EPYC, Intel Xeon).", "def2-TZVPD single points in PySCF, in three functionals in SMD water (50 atoms): 1,564 s on 16 vCPUs (Intel Xeon).", "def2-TZVPD single points in PySCF, in three functionals in SMD water, 3 runs (40 atoms): 822 to 1,223 s each on 8 vCPUs (AMD EPYC).", "a search by a learned potential (OrbMol-v2, with a cheap continuum), with single points by B3LYP-D4 in C-PCM water in PySCF (18 atoms): 142 s on 16 vCPUs (AMD EPYC).", "a search by a learned potential (OrbMol-v2, with a cheap continuum), with single points and forces by B3LYP-D4 in C-PCM water in PySCF, 2 runs (18 atoms): 258 to 341 s each on 16 vCPUs (AMD EPYC).", "def2-TZVPD single points in PySCF, in three functionals in SMD water (51 atoms): 860 s on 32 vCPUs (AMD EPYC)."]}